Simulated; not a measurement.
{"formula": "FeCoPt", "space_group": "Imm2", "property": "magnetic ground state among collinear orders", "method": {"name": "r²SCAN", "program": "dft", "known_error": "On metals of V to Ni other than oxides and halides in our tests, it told rightly whether a magnet has a net moment or is an antiferromagnet in 82 of 96, made strong magnets' net moments 14% too large on average, and gave moments to 13 of 22 that have no magnetic order. Its competing phases and elements may have used any of our builds. Put on one zero, their energies agreed within 0.13 meV per atom in nine of ten, but about one magnetic run in fifty ended in another state."}, "notes": ["The moments are spins alone, and a site's is that within a sphere whose radius is about 0.4 of its atom's shortest bond.", "The values with spin–orbit coupling rest on a further run, with no atom moved and the spins started along c. All the others leave it out.", "Moments that are too large can reverse the polarisation's sign, as they do in iron.", "r²SCAN puts the magnetic metals Cr, Fe and Co too low in energy beside many of their compounds, so one that has been made can seem unstable, most of all where that element is among its competing phases.", "In our tests r²SCAN made most magnetic metals' net moments too large, a few by over half. A weak moment can be several times too large, and even a large one may not be real."], "caution": "Some of these results are doubtful; see the notes after them.", "structure": {"cell": {"a": 2.823, "b": 3.099, "c": 8.9}, "sites": [["Fe", "2a", 0, 0, 0], ["Co", "2a", 0, 0, 0.3591], ["Pt", "2a", 0, 0, 0.6767]], "relaxed_in": "r²SCAN", "starting_structure": "a calculated one from the Alexandria database"}, "values": {"magnetic_order": "ferromagnetic", "kind_of_order_is_decided_in_this_method": true, "net_moment_μB_per_formula_unit": 5.41, "magnetisation_T": 1.62, "site_moments_μB": {"Fe": 3.18, "Co": 2.03, "Pt": 0.39}, "spin_polarisation_at_fermi_level_percent": -43, "with_spin_orbit": {"sizes_of_spin_moments_μB": {"Fe": 3.17, "Co": 2.03, "Pt": 0.39}, "net_spin_moment_μB_per_formula_unit": 5.4}, "without_it_on_the_same_k_points": {"sizes_of_spin_moments_μB": {"Fe": 3.18, "Co": 2.03, "Pt": 0.39}, "net_spin_moment_μB_per_formula_unit": 5.42}, "list_of_orders": [{"order": "parallel spins", "energy_meV_per_magnetic_atom": 0}, {"order": "spins opposed in none of the Co–Fe pairs at 2.44 Å, none of the Fe–Fe pairs at 2.82 Å and all of the Co–Fe pairs at 3.19 Å", "energy_meV_per_magnetic_atom": 56}, {"order": "spins opposed in 1/4 of the Co–Fe pairs at 2.44 Å, half of the Fe–Fe pairs at 2.82 Å and half of the Co–Fe pairs at 3.19 Å", "energy_meV_per_magnetic_atom": 183}, {"order": "spins opposed in all of the Co–Fe pairs at 2.44 Å, none of the Fe–Fe pairs at 2.82 Å and none of the Co–Fe pairs at 3.19 Å (1.2 μB on Co)", "energy_meV_per_magnetic_atom": 456}]}, "ground_state": {"method": "r²SCAN", "program": "dft", "energy_above_hull_meV_per_atom": 65}, "notes_on_the_results": {"notes": ["By their coarse meshes of k-points, the list's energies can be several meV off.", "The polarisation is averaged over about 0.1 eV, and is negative since it favours the minority spin.", "The crystal's relaxation moved far from the starting structure.", "This is the lowest state found from 18 collinear starts. The list's distances and energies, per Fe or Co atom, are from rougher runs with fewer k-points, on the structure relaxed from parallel spins. With the two compared states relaxed and with the full k-points, the best other state lies 35 meV per Fe or Co atom higher. The list leaves out further states, from +277 up.", "The best other state, which lay at +56 meV per Fe or Co atom in the rougher runs, has relaxed into a structure that differs from the ground state's by a strain of up to 6.3%. A start with parallel spins that is relaxed from there reaches no clearly lower form."]}}